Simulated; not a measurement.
{"step": "O–H → H on another O, sought towards the channel's middle, in a cell of charge +1", "site": "one of the stack's own O atoms", "place": "3.0 Å into the amorphous Al₂O₃ from interface 1, bixbyite In₂O₃(001) under amorphous Al₂O₃", "stack": "amorphous Al₂O₃ on bixbyite In₂O₃(001)", "series": ["a proton's hop in amorphous Al₂O₃, towards the channel's middle, in a stack of amorphous Al₂O₃ on bixbyite In₂O₃(001), by its depth at interface 1, bixbyite In₂O₃(001) under amorphous Al₂O₃"], "model": "The clean cell has 230 atoms and is 10.2 × 10.2 Å in the plane. It repeats 15 Å of bixbyite In₂O₃ and 12 Å of amorphous Al₂O₃, with no vacuum. The periodic stack has 15 Å of bixbyite In₂O₃(001), at its own lattice, and 12 Å of amorphous Al₂O₃, with two abrupt interfaces and no hydrogen. The glass was melted and quenched between the crystal's faces, with springs to keep the crystal whole, on the learned potential NEP89, and then annealed on the learned potential PET-MAD, while a restraint kept the layers from polarising along the normal. This one was chosen from 8 that r²SCAN relaxed, by their energies, gaps, built-in fields and odd coordinations. r²SCAN aged it by keeping whichever of 140 local disturbances lowered it, and relaxed its atoms and its period. It is one model of many possible local structures. The disorder of so small a cell leaves a built-in field of about 0.5 V/nm in the film, in HSE06, which shifts its levels with depth.", "method": "Plane-wave PAW DFT in our DFT code, with waves that fade out about a cutoff of 510 eV and end at 561, the one k-point (¼, ¼, ¼) and 0.01 eV of Gaussian smearing. A model of springs sketched routes for this step, with its possible partners and the sides from which they meet. PET-MAD and another learned potential followed those, and proposed 2 routes. The meta-GGA r²SCAN took a single point at each one's top, and relaxed the ends of each, with all atoms free in a fixed lattice. It ran a climbing-image nudged elastic band of five inner images on 1 of them. The screened hybrid HSE06 then relaxed that route's ends and band again. The values in the double range-separated hybrid HISS are single points on HSE06's structures. A charge's periodic images are removed by this study's own solution of Komsa and Pasquarello's model for layered dielectrics. A band edge is the bulk's in the same functional, lined up by the potential in its layer. Every functional's start, top and end were solved with a search for lower electronic states. This is one step at one site of one model, and another mechanism can be lower. The energies have no vibrations, tunnelling or temperature.", "known_errors": "Against 10 measured activation energies of H₂'s reaction with dangling bonds and of the H's loss, with zero-point terms, HSE06 was 0.35 eV off on average (16% of their size). That missed our marks, but beat predicting no change between like cases. The others' mean misses were: HISS 0.36 eV (17%), r²SCAN 0.39 eV (18%). At the Si and Ge of a channel, its barriers counted from H₂ in the gas were on average 0.33 eV too low (21%), and its energies to free an H atom 0.48 eV too high (18%). Some of the measured barriers count from H₂ dissolved in the oxide, which could move that first error by 0.1 eV (6%) either way. Those are all in Si, SiGe, SiC or SiO₂, and no other material's, passivant's or step's energy was checked. In 162 cases drawn at random, a wider search from another seed found a top over 0.1 eV lower in r²SCAN for 11, by up to 1.05 eV (65% of its barrier). In 124 cases, VASP's r²SCAN barrier on the same structures differed by 0.01 eV on average (0.9%).", "conventions": "The reaction energy is the end's less the start's. Each is this route's own local minimum, with the reactants or the products side by side, and their lowest form can lie well under it. Atoms keep their numbers in the clean stack, but for added ones and the site's own H, which follow those, and z runs across the layers. Each near atom is given in one periodic image, so a bond may cross the cell's edge. An IAO charge is an atom's charge in our DFT code's intrinsic atomic orbitals. This thin cell's gap is wider than the bulk's, so it can hold a carrier on atoms that it would leave in a thick layer.", "bonds_in_HSE06": {"broken": ["Al156–O206", "O199–H231"], "formed": ["O206–H231"]}, "barrier_eV": {"HSE06": 0.27, "HISS": 0.25, "r²SCAN": 0.31}, "reverse_barrier_eV": {"HSE06": 0.61, "HISS": 0.72, "r²SCAN": 0.54}, "reaction_energy_eV": {"HSE06": -0.33, "HISS": -0.47, "r²SCAN": -0.23}, "agreement_of_the_functionals": {"spread_of_the_barrier": "0.06 eV, or 22% of HSE06's barrier", "all_give_the_reaction_energy_one_sign": true}, "paths": {"HSE06": {"distance_along_it_angstrom": [0.0, 0.44, 0.88, 1.38, 1.75, 2.06, 2.45], "uncorrected_energy_eV": [0.0, 0.07, 0.19, 0.28, -0.09, -0.29, -0.33], "lengths_angstrom": {"Al156–O206": [2.02, 2.24, 2.56, 2.69, 2.67, 2.85, 2.97], "O199–H231": [0.98, 0.98, 0.98, 1.08, 1.45, 1.67, 1.79], "O206–H231": [2.2, 2.06, 1.85, 1.44, 1.04, 0.99, 0.98]}}, "r²SCAN": {"distance_along_it_angstrom": [0.0, 0.44, 0.87, 1.31, 1.67, 1.98, 2.37], "uncorrected_energy_eV": [0.0, 0.07, 0.22, 0.31, 0.01, -0.19, -0.24], "lengths_angstrom": {"Al156–O206": [2.01, 2.2, 2.49, 2.63, 2.64, 2.81, 2.95], "O199–H231": [0.98, 0.98, 0.99, 1.08, 1.43, 1.65, 1.76], "O206–H231": [2.2, 2.04, 1.81, 1.44, 1.06, 1.0, 0.98]}}}, "hydrogen's_vibrations_in_r²SCAN": {"moving_atoms_with_all_others_held": ["H231"], "harmonic_modes_per_cm": {"start": [847, 1065, 3371], "top": [551, 1251, 1966], "end": [760, 1082, 3276]}, "note": "The top's unstable mode needs atoms that are held here, so it isn't among these, and the top's zero-point term keeps a mode too many.", "zero_point_energy_to_add_eV": {"barrier": {"H": -0.094, "D": -0.066}, "reverse_barrier": {"H": -0.084, "D": -0.059}, "reaction_energy": {"H": -0.01, "D": -0.007}}}, "rates": {"about": "Estimates as (kT/h) exp(−barrier/kT), with any zero-point term above, and with no entropy or tunnelling. They are for atoms that already lie as at that end, so the supply of a reactant isn't in them. A barrier under 0.15 eV has none, nor has a path with no top between its ends, or an end that is held or that lies over a dip. The isotope ratio is from the harmonic partition functions of the modes above. An error of 0.1 eV is a factor of 18 at 125 °C, and of 6 at 400 °C.", "forward at 125 °C": {"log10_per_second": {"HSE06": 10.7, "HISS": 10.9, "r²SCAN": 10.2}, "spread_in_decades": 0.7, "rate_over_that_with_D_for_every_moving_H": 2.1}, "forward at 400 °C": {"log10_per_second": {"HSE06": 11.8, "HISS": 12.0, "r²SCAN": 11.5}, "spread_in_decades": 0.5, "rate_over_that_with_D_for_every_moving_H": 1.5}, "reverse at 125 °C": {"log10_per_second": {"HSE06": 6.3, "HISS": 4.9, "r²SCAN": 7.1}, "spread_in_decades": 2.2, "rate_over_that_with_D_for_every_moving_H": 2.0}, "reverse at 400 °C": {"log10_per_second": {"HSE06": 9.2, "HISS": 8.4, "r²SCAN": 9.7}, "spread_in_decades": 1.3, "rate_over_that_with_D_for_every_moving_H": 1.4}}, "electrons_in_HSE06": {"gap of bixbyite In₂O₃, eV": 2.6, "start": {"iao_charges": {"H231": 0.4, "O199": -0.72, "O206": -0.84}}, "top": {"iao_charges": {"H231": 0.38, "O199": -0.77, "O206": -0.84}}, "end": {"iao_charges": {"H231": 0.38, "O199": -0.88, "O206": -0.73}}}, "ends_in_HSE06": {"start": [{"atom": "H231", "bonds_angstrom": {"O199": 0.977}}, {"atom": "O199", "bonds_angstrom": {"H231": 0.977, "Al129": 1.923, "Al156": 1.935, "Al164": 2.034}, "bond_angles_degrees": [91.0, 104.7, 107.5, 107.7, 114.7, 129.0]}, {"atom": "O206", "bonds_angstrom": {"Al143": 1.992, "Al156": 2.017, "In46": 2.178, "In48": 2.318}, "bond_angles_degrees": [95.4, 95.9, 96.8, 113.6, 124.6, 127.0]}], "end": [{"atom": "H231", "bonds_angstrom": {"O206": 0.976}}, {"atom": "O199", "bonds_angstrom": {"Al156": 1.791, "Al129": 1.821, "Al164": 1.887}, "bond_angles_degrees": [98.9, 115.3, 116.2]}, {"atom": "O206", "bonds_angstrom": {"H231": 0.976, "Al143": 1.924, "In46": 2.209, "In48": 2.264}, "bond_angles_degrees": [94.7, 100.3, 104.9, 109.0, 122.6, 124.0]}]}, "near_atoms_in_HSE06_angstrom": {"start": {"H231": [0.16, 0.46, 0.72], "O199": [0.16, -0.4, 1.18], "O206": [-0.3, -0.12, -1.35], "Al156": [0.27, -1.71, -0.25], "Al143": [-1.51, 1.35, -0.78], "O120": [-0.75, 2.12, 0.7], "O203": [-2.44, 0.05, 0.09], "Al164": [-1.78, -0.9, 1.53], "Al129": [1.24, -0.23, 2.76], "O171": [-1.25, -2.44, 0.42], "O193": [1.87, 2.26, -0.56], "In48": [1.14, 1.23, -2.56], "Al136": [-0.72, 1.89, 2.49], "O114": [-0.4, 2.56, -1.75], "O117": [0.67, -2.76, -1.62], "O184": [-1.84, 0.51, 2.76], "O197": [0.98, 1.48, 2.95], "In46": [-1.05, -1.25, -3.05], "O180": [1.44, -2.83, 0.75], "O217": [2.7, -0.99, 2.21], "O221": [0.56, -1.68, 3.41], "O100": [0.23, 0.19, -4.15]}, "top, those over 0.1 Å from the start": {"H231": [0.0, 0.0, 0.0], "O199": [0.11, -0.51, 0.95], "O206": [-0.39, 0.12, -1.38], "Al156": [0.3, -2.08, 0.0], "Al143": [-1.58, 1.45, -0.78], "O120": [-0.84, 2.21, 0.7], "Al129": [1.19, -0.29, 2.49], "O171": [-1.33, -2.58, 0.44], "O114": [-0.43, 2.68, -1.75], "O117": [0.77, -2.77, -1.52], "O197": [0.99, 1.4, 2.88], "O180": [1.46, -3.06, 0.88], "O217": [2.69, -1.04, 2.1]}, "end, those over 0.1 Å from the start": {"H231": [-0.1, -0.1, -0.65], "O199": [0.02, -0.64, 1.05], "O206": [-0.47, 0.18, -1.51], "Al156": [0.25, -2.18, 0.15], "Al143": [-1.64, 1.51, -0.77], "O120": [-0.86, 2.22, 0.7], "Al129": [1.15, -0.35, 2.45], "O171": [-1.41, -2.67, 0.41], "In48": [1.12, 1.36, -2.62], "O114": [-0.46, 2.68, -1.76], "O117": [0.79, -2.74, -1.43], "O197": [1.0, 1.34, 2.87], "O180": [1.42, -3.17, 0.98], "O217": [2.68, -1.08, 2.07], "O221": [0.66, -1.73, 3.42]}}, "run_times": ["r²SCAN relaxation in our DFT code (230 atoms): 73 s on 16 vCPUs (AMD EPYC).", "r²SCAN single point with a search for lower states in our DFT code, 4 runs (230 to 231 atoms): 100 to 192 s each on 16 vCPUs (AMD EPYC).", "sketches of the reaction's routes from a model of springs: 4 s on 2 vCPUs (AMD EPYC).", "searches for saddles and their ends with a learned potential, and not DFT (231 atoms): 12 s on one shared H100.", "r²SCAN single point in our DFT code, 2 runs (231 atoms): 59 to 76 s each on 16 vCPUs (AMD EPYC, Intel Xeon).", "r²SCAN relaxation of a reaction's end in our DFT code, 4 runs (231 atoms): 59 to 75 s each on 16 vCPUs (AMD EPYC).", "search of the reaction's routes with the learned potential PET-MAD (231 atoms): 785 s on 16 vCPUs (AMD EPYC).", "r²SCAN elastic band in our DFT code (231 atoms): 498 s on 16 vCPUs (AMD EPYC).", "HSE06 relaxation in our DFT code (230 atoms): 186 s on 16 vCPUs (AMD EPYC).", "HSE06 single point with a search for lower states in our DFT code (230 atoms): 371 s on 32 vCPUs (AMD EPYC).", "HSE06 relaxation of a reaction's end in our DFT code, 2 runs (231 atoms): 12 to 21 s each on one H200.", "HSE06 elastic band in our DFT code (231 atoms): 75 s on one H200.", "HSE06 single point with a search for lower states in our DFT code (231 atoms): 32 s on one H100.", "HSE06 single point with a search for lower states in our DFT code, 2 runs (231 atoms): 27 to 32 s each on one H200.", "HISS single point with a search for lower states in our DFT code, 2 runs (231 atoms): 52 to 53 s each on one H100.", "HISS single point with a search for lower states in our DFT code (230 atoms): 462 s on 32 vCPUs (AMD EPYC).", "HISS single point with a search for lower states in our DFT code (231 atoms): 55 s on one H200.", "r²SCAN displacements of hydrogen in our DFT code, 3 runs (231 atoms): 167 to 204 s each on 16 vCPUs (AMD EPYC)."]}